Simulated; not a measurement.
{"formula": "B2O3", "space_group": "Cmc2_1", "property": "piezoelectric response", "method": {"name": "r²SCAN, from the Berry phases and stresses of strained cells, the Born charges and the vibrations at Γ, at 0 K", "program": "dft", "known_error": "In our tests of r²SCAN on three crystals like wurtzite, d₃₃ was 2 to 20% from the measured one, and a soft crystal's coefficients, or those whose electrons' and atoms' parts largely cancel, can be much further off."}, "notes": ["The coefficients are the independent ones of one domain, in Voigt's notation, with x along a and y in the plane of a and b. e is for a held strain, and d for a free crystal.", "The remaining notes are on the crystal's structure and ground state.", "The measured crystal that matches it was made under high pressure, and may be only metastable at normal pressure.", "A real form can lie above another if it is made at high pressure or temperature. DFT can also misrank two forms, as r²SCAN puts rutile above anatase, and hcp Co above bcc.", "The gap in r²SCAN is typically 20 to 30% too narrow, by our tests."], "caution": "The crystal's structure or ground state is in some doubt; see the notes after the results.", "values": {"largest_longitudinal_e_C_per_m2": 0.75, "largest_longitudinal_d_pC_per_N": 2.1, "largest_shear_d_pC_per_N": 4.3, "size_of_hydrostatic_d_pC_per_N": 0.4, "largest_longitudinal_g_mV_m_per_N": 36.1, "largest_thickness_coupling_k2_percent": 2.5, "largest_shear_thickness_coupling_k2_percent": 5.8, "largest_clamped_film_e31f_C_per_m2": 0.9, "largest_harvesting_figure_GPa": 14.3, "e_C_per_m2": {"e15": -0.12, "e24": 0.8, "e31": 0.05, "e32": 0.56, "e33": -0.75}, "d_pC_per_N": {"d15": -0.9, "d24": 4.3, "d31": 0.1, "d32": 1.9, "d33": -1.6}, "elastic_constants_GPa": {"C11": 494, "C12": 40.5, "C13": 48.8, "C22": 329, "C23": 41.8, "C33": 516, "C44": 186, "C55": 137, "C66": 147}}, "structure": {"cell": {"a": 7.809, "b": 4.617, "c": 4.132}, "sites": [["B", "8b", 0.1651, 0.1591, 0], ["O", "4a", 0, 0.2453, 0.9325], ["O", "8b", 0.2091, 0.1304, 0.3505]], "relaxed_in": "r²SCAN", "starting_structure": "a measured one from the Crystallography Open Database"}, "ground_state": {"method": "r²SCAN", "program": "dft", "energy_above_hull_meV_per_atom": 11, "magnetic_order": "none"}, "notes_on_the_results": {"notes": ["The longitudinal e is largest in size along c, at −0.75 C/m². Of that, −0.71 comes from the electrons with the atoms held, and −0.04 from the atoms' shifts.", "A plate's most nearly longitudinal thickness vibration has a coupling k² of up to 2.5%, with the plate's normal along (x, y, z) = (0.00, 0.91, 0.42). Along it, the static permittivity with the cell held is 6.3, and the stiffness against stretching is 359 GPa. A shear thickness vibration's k² is up to 5.8%, with the normal along b. Its motion is along (x, y, z) = (0.00, 0.00, 1.00), with an e of 0.80 C/m² in size and a stiffness at zero field of 186 GPa. The static permittivity along that normal is 6.3.", "In a film that its substrate holds in the plane, the transverse coefficient e₃₁,f, which is the charge on its faces for a stretch in the plane, is up to 0.90 C/m² in size, with the film's normal along (x, y, z) = (0.00, 0.88, 0.47). With that normal, e₃₁,f is −0.90 C/m² for a stretch along (x, y, z) = (0.00, −0.47, 0.88), against −0.06 for one across that. Of the −0.90, −0.64 comes from the electrons with the atoms held, and −0.26 from the atoms' shifts. The harvesting figure e₃₁,f²/ε is up to 14.3 GPa, with the normal along (x, y, z) = (0.00, 0.88, 0.47), where the film's relative permittivity is 6.4.", "In size, the largest longitudinal d is 2.1 pC/N, along (x, y, z) = (0.00, 0.86, 0.52). The largest voltage coefficient g of a plate with electrodes on its faces, which is d over the free crystal's permittivity, both along its normal, is 36.1 mV m/N, along (x, y, z) = (0.00, 0.86, 0.52). The largest shear coefficient of any cut is 4.3 pC/N in size, with the field along b, and the shear in a plane that contains the field. The hydrostatic coefficient, which is the polarisation that an equal pressure on all sides gives, is 0.4 pC/N in size. For a field along the polar axis, in whichever sense gives the larger result, the least of the three principal strain coefficients is −1.6 pC/N.", "The remaining notes are on the crystal's structure and ground state.", "The crystal lies 11 meV per atom above another structure of this formula, a measured one (COD 1510796) in space group P3_121."]}, "run_times": {"this_property": ["r²SCAN DFPT Γ-point phonons, permittivity and Born charges with their ground state (10 atoms, 120 k-points, further k-points of its own for the field's response): 11 s on 16 vCPUs (AMD EPYC).", "r²SCAN single point with Berry-phase polarisation, 7 runs (10 atoms, 6×6×6 k-mesh): 11 to 16 s each on 4 vCPUs (AMD EPYC), summing to 99 s.", "Together these used 9.5 vCPU-minutes."]}}